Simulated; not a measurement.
{"material": "amorphous Ge₃₃Te₄₀Se₂₇", "nominal_atomic_percent": {"Ge": 33.0, "Se": 27.0, "Te": 40.0}, "how_its_cells_were_made": "A learned potential (a NEP) cooled 6 melts of about 100 atoms (starting temperature 1200 K) at 0.7 K/ps, under 0.3 GPa, and another, PET-MAD, annealed them. VASP, in r²SCAN+rVV10 without spin, then relaxed each glass's atoms and volume at 0 K. The melts were cooled under a load, which was chosen to bring six trial glasses near their measured densities. So fast a quench leaves more disorder than a real glass has, and the composition may really crystallise or unmix.", "cell": "Number 4 of 6. One cell's values scatter about the glass's.", "atoms_in_the_cell": {"Ge": 33, "Se": 27, "Te": 40}, "structure": {"method": "A learned potential's quench, last relaxed in r²SCAN+rVV10 by our DFT code.", "cubic_cell_side_angstrom": 14.827, "positions_angstrom": {"Ge": [[9.07, 2.86, 6.9], [14.37, 3.02, 12.77], [1.77, 0.86, 10.2], [12.11, 10.04, 10.82], [11.92, 7.69, 3.91], [13.87, 9.83, 13.82], [6.03, 10.84, 6.11], [5.23, 13.4, 12.81], [7.96, 4.7, 10.26], [7.21, 7.09, 10.54], [1.45, 10.07, 1.79], [7.46, 14.42, 6.41], [9.39, 0.53, 3.42], [7.62, 14.14, 0.43], [1.3, 13.39, 2.97], [1.38, 6.29, 13.04], [1.39, 2.36, 3.27], [4.57, 13.33, 8.48], [10.03, 6.6, 1.13], [6.39, 1.5, 9.23], [2.54, 10.41, 8.03], [13.16, 7.19, 7.06], [12.85, 14.75, 10.8], [2.19, 11.45, 14.72], [11.34, 0.87, 14.04], [8.05, 3.74, 14.04], [13.11, 0.48, 2.5], [1.78, 5.08, 10.9], [6.72, 5.76, 2.13], [8.12, 12.06, 3.91], [3.66, 4.84, 4.67], [4.11, 7.63, 9.76], [0.89, 4.6, 6.06]], "Se": [[3.13, 3.87, 2.52], [7.63, 13.51, 12.94], [1.54, 13.62, 0.61], [11.75, 10.63, 13.14], [14.33, 4.25, 10.74], [14.51, 3.57, 4.32], [2.53, 12.73, 7.46], [13.87, 13.49, 3.82], [5.0, 0.54, 7.34], [8.68, 12.31, 1.53], [0.82, 11.05, 12.8], [6.43, 11.89, 8.28], [8.95, 5.16, 2.66], [5.11, 6.55, 11.62], [12.32, 14.08, 0.6], [10.79, 14.58, 12.03], [0.03, 0.67, 12.12], [0.12, 1.58, 1.42], [14.13, 7.99, 4.72], [5.85, 12.63, 4.45], [12.19, 3.05, 13.77], [14.09, 4.95, 7.66], [2.16, 6.46, 8.99], [12.28, 6.52, 1.86], [2.04, 6.5, 5.18], [2.15, 11.3, 3.72], [3.98, 13.88, 10.77]], "Te": [[9.96, 13.4, 5.22], [10.75, 6.28, 5.81], [12.62, 1.6, 8.81], [3.48, 10.07, 10.42], [11.49, 6.9, 9.75], [8.46, 8.87, 12.01], [2.56, 0.35, 4.42], [11.87, 12.48, 7.78], [8.96, 8.95, 1.26], [9.92, 8.33, 7.89], [13.72, 10.33, 1.52], [13.67, 12.34, 9.91], [9.51, 10.54, 10.01], [6.73, 3.94, 8.01], [0.09, 9.44, 8.18], [6.23, 7.83, 8.22], [5.33, 14.71, 1.51], [5.95, 5.98, 4.6], [3.93, 9.24, 6.15], [4.44, 0.83, 13.93], [9.18, 1.63, 0.59], [6.58, 7.82, 0.52], [0.27, 0.99, 7.9], [1.05, 4.18, 14.53], [9.68, 5.69, 13.54], [2.21, 7.6, 1.94], [5.83, 3.88, 0.6], [3.3, 7.6, 14.24], [11.52, 2.06, 3.8], [7.19, 2.75, 11.83], [10.48, 4.3, 9.83], [3.29, 2.97, 10.9], [11.03, 10.11, 3.73], [13.25, 10.46, 6.12], [7.49, 1.91, 4.8], [3.02, 3.23, 6.63], [13.84, 7.43, 12.76], [4.67, 11.15, 14.01], [8.34, 9.72, 5.17], [8.93, 0.65, 8.55]]}}, "density": {"method": "The volume that VASP's r²SCAN+rVV10 gave after the learned potential's quench.", "known_error": "It was about 4% under the measured density in 32 chalcogenide glasses and films.", "g_per_cm3": 4.91}, "thermal_conductivity": {"method": "Calculated by the harmonic theory of Allen and Feldman, in r²SCAN+rVV10 without spin, by our plane-wave PAW DFT code. That relaxed the cell's atoms again at its volume, to 0.003 eV/Å, and found its force constants by perturbation theory, at 300 eV and Γ. They were interpolated to 4×4×4 wavevectors, with the long-ranged forces of the Born charges. A mode's diffusivity sums its couplings to the others by the heat flux, and we gave that sum's delta function a Gaussian's standard deviation of 0.34 meV, which is four spacings of the lower half of the modes. The modes have Bose–Einstein statistics, and the structure is frozen at every temperature. Anharmonicity, the long free paths of sound waves, any electrons' heat and a film's interfaces are left out.", "known_error": "It usually reads low, and it failed its check on changes. For about 35 chalcogenide glasses and films at room temperature, it gave a median of about 0.75 of the measured value, and 0.6 to 1.15 for eight in ten. Most bulk selenides read about 0.7, as did Ge₂Sb₂Te₅, the best-measured film, while one laboratory's films and two Te-rich glasses mostly read high. It followed the changes among bulk Ge–Ga–Se glasses, but among like tellurides it did worse than assuming none. Other temperatures are unchecked, and many such glasses soften or crystallise below 600 K.", "at_300_k_w_per_m_k": 0.131, "along_x_y_and_z_at_300_k_w_per_m_k": [0.133, 0.134, 0.126], "by_temperature_w_per_m_k": {"100 K": 0.122, "150 K": 0.127, "200 K": 0.129, "250 K": 0.131, "300 K": 0.131, "400 K": 0.132, "500 K": 0.132, "600 K": 0.132}}, "dielectric_response": {"method": "Perturbation theory in r²SCAN+rVV10 by our DFT code, on one shifted k-point, with the ions' part from the harmonic modes at Γ. One soft mode can dominate that part in a cell.", "known_error": "These weren't checked against measurements, and defect levels in a quenched cell's gap can inflate them. In 99 chalcogenide cells the electronic constant was a median 6% above that of a method in VASP, and the static one 9%. In this cell, the program warned that the k-points may be too few for this response.", "electronic_dielectric_constant": 11.9, "static_dielectric_constant": 19.7, "mean_born_charges_e": {"Ge": 2.23, "Se": -1.74, "Te": -0.67}}, "run_times": ["r²SCAN+rVV10 relaxation, perturbation theory with a field and Allen–Feldman sums in our DFT code (100 atoms): 2,730 s on 16 vCPUs (AMD EPYC)."]}